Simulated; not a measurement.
{"formula": "Tb2GeB2O8", "space_group": "Pbcn", "property": "relaxed structure and formation energy", "method": {"name": "r²SCAN", "program": "our DFT code", "known_error": "On compounds of trivalent lanthanides with 4f in the core in our tests, it missed measured volumes by 1.5% and five formation enthalpies by 0.1 eV per atom on average. Its competing phases and elements may have used any of our builds. Put on one zero, their energies agreed within 0.13 meV per atom in nine of ten, but about one magnetic run in fifty ended in another state."}, "notes": ["A learned potential took the relaxation's first steps, and DFT finished it. No distortion of lower symmetry was looked for, except any that an order of spins or orbitals brings, so the crystal may be unstable against one.", "The hull is built from a list of measured and predicted phases of these elements, in the same method. Most of those were relaxed by a learned potential and then loosely by DFT, which in a few left the potential's cell as it was.", "A label such as O1 counts that element's sites, in the structure's order.", "Our list of phases has no other structure of this formula, so none was compared.", "Tb is calculated as trivalent, with its 4f electrons held in the core, so their moment and levels are left out. Its PAW file is pslibrary's, regenerated with an added f projector that was set by agreement with VASP.", "Holding 4f in the core leaves false steps in formation energy from one lanthanide to the next. In our tests against measurement, and relative to La₂O₃, the sesquioxides in plain r²SCAN are bound too weakly by 0.4 eV for each Pr, 0.25 for Nd and 0.1 for Sm, and too strongly by up to 0.1 for Tb to Er and 0.2 for Tm. Gd's and Lu's, with 4f in the valence, are 0.15 and 0.2 too weak on that scale. The steps are smaller in alloys. The energy above the hull mostly cancels these steps. A frozen 4f shell overstates the lanthanides' contraction. In our r²SCAN tests against measured cells, insulators' volumes were typically 2% too large with Pr or Nd and 1 to 2% too small with Dy to Tm, against 0.5% too large with Y, La or Lu. Tb's filled 4f level can really lie above the anions' bands, and narrow the gap greatly. Tb₂O₃'s measured optical gap is 3.8 eV (quoted by Gillen et al., arXiv:1208.0503), while in our test HSE06 gave 5.1 with Tb's 4f shell frozen.", "The gap in r²SCAN is usually too narrow, unless a real 4f level lies inside it."], "values": {"formation_energy_eV_per_atom": -3.03, "energy_above_hull_meV_per_atom": 0, "band_gap_eV": 5.55, "gap_is_direct": false, "least_direct_gap_eV": 5.61, "density_g_per_cm3": 6.59, "volume_Å3_per_atom": 10.48, "magnetic_order_without_4f_moments": "none", "dimensions_of_bonding": 3, "is_polar": false, "nearest_neighbours_Å": {"B–O": 1.44, "Ge–O": 1.72, "Tb–O": 2.26}, "neighbours": {"Tb": "8 O (7 at 2.26 to 2.50 and 1 at 2.91 Å) [1 more O at 2.99 Å]", "Ge": "4 O (2 at 1.72 and 2 at 1.78 Å) [GeO₄ tetrahedron]", "B": "4 O (1 at 1.44, 2 at 1.49 and 1 at 1.50 Å)", "O1": "1 Ge at 1.72 Å and 2 Tb at 2.26 and 2.31 Å", "O2": "1 B at 1.50 Å, 1 Ge at 1.78 Å (B–O–Ge 115°) and 1 Tb at 2.36 Å", "O3": "1 B at 1.44 Å and 3 Tb (1 at 2.35, 1 at 2.39 and 1 at 2.42 Å)", "O4": "2 B at 1.49 Å (119° apart) and 2 Tb at 2.50 and 2.91 Å"}, "shortest_distances_of_other_pairs_Å": {"Tb–B": 3.01, "Tb–Ge": 3.47, "Tb–Tb": 3.68}, "lowest_mixture_of_other_formulas": [{"formula": "TbBO3", "space_group": "C2/c", "share_of_atoms": 0.769, "formation_energy_eV_per_atom": -3.39, "structure_is_by_analogy": true}, {"formula": "GeO2", "space_group": "P4_2/mnm", "share_of_atoms": 0.231, "formation_energy_eV_per_atom": -1.818, "structure_is_from": "the Materials Project"}], "energy_above_that_mixture_meV_per_atom": -3}, "measured": ["Measured at an unlisted temperature: a = 13.484 Å, b = 4.411 Å and c = 9.264 Å (Zhang et al., Dalton Transactions, 2010; COD 7025369). The relaxed volume is 1.1% smaller. In the measured cell, the relaxed fractional coordinates put every atom within 0.02 Å of its measured place.", "Measured: volume 10.60 Å³/atom (293 K, diffraction)."], "structure": {"cell": {"a": 13.43, "b": 4.39, "c": 9.239}, "sites": [["Tb", "8d", 0.1401, 0.0413, 0.0256], ["Ge", "4c", 0, 0.5734, 0.25], ["B", "8d", 0.2002, 0.4698, 0.2971], ["O", "8d", 0.0043, 0.2034, 0.9033], ["O", "8d", 0.107, 0.3386, 0.2324], ["O", "8d", 0.1921, 0.4622, 0.4522], ["O", "8d", 0.2143, 0.2141, 0.7418]], "relaxed_in": "r²SCAN", "before_relaxation": {"source": "a measured one from the Crystallography Open Database", "space_group": "Pbcn", "cell": {"a": 13.484, "b": 4.411, "c": 9.264}, "sites": [["Tb", "8d", 0.14, 0.0385, 0.0253], ["Ge", "4c", 0, 0.5738, 0.25], ["B", "8d", 0.2003, 0.4688, 0.2968], ["O", "8d", 0.0048, 0.2043, 0.9023], ["O", "8d", 0.1063, 0.3419, 0.2329], ["O", "8d", 0.1925, 0.4622, 0.4515], ["O", "8d", 0.2146, 0.2155, 0.7414]]}}, "notes_on_the_results": {"notes": ["Through its 8 O, Tb shares edges with 3 Tb and 2 B, and corners with 4 Tb, 3 Ge and 4 B. Through its 4 O, Ge shares corners with 6 Tb and 2 B. Through its 4 O, B shares edges with 2 Tb, and corners with 4 Tb, 1 Ge and 2 B (B–O–B 119°).", "The formation energy is relative to hcp Tb (taken without spin, though weak 5d moments would lower that metal by about 20 meV per atom in r²SCAN with 4f frozen), diamond Ge, α-rhombohedral B and O₂ molecules.", "The relaxed crystal is itself among the listed phases, one from the Materials Project, and the Materials Project or the COD lists a sample in its space group.", "No moments survive from a start with parallel spins.", "The band gap is indirect, from the zone-boundary point k = (0.5, 0.5, 0) to Γ. The least direct gap lies at Γ. Here k is in the reciprocal axes of the conventional cell."]}, "run_times": {"relaxation_and_ground_state": ["The learned potential PET-OMat, first guess at the structure, which DFT may not use (52 atoms): 12 s on 4 vCPUs (Intel Xeon).", "Our DFT code, r²SCAN single point, 2 runs (52 atoms): 17 s (16 k-points, spin-polarised) and 19 s (72 k-points) on 16 vCPUs (AMD EPYC).", "Our DFT code, r²SCAN relaxation (52 atoms, 16 k-points, 5 steps): 15 s on 16 vCPUs (AMD EPYC).", "Our DFT code, r²SCAN single point with band energies, 3 runs (52 atoms, 16 k-points): from 11 s (bands at 8 k-points) to 22 s (bands at 60 k-points) on 16 vCPUs (AMD EPYC), summing to 49 s.", "Together these used 27 vCPU-minutes."]}}